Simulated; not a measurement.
{"step": "Al(N(CH3)2)(Me-amd)* → Al(Me-amd)* + N(CH3)2*", "abbreviations": {"Me-amd": "N,N'-dimethylacetamidinate, C4H9N2"}, "face": "RuAl(110)", "about": "Part of a network of reactions for the thermal atomic layer deposition of RuAl on itself. The slab was cut from the crystal at rev-vdW-DF2's lattice (a = 2.993 Å), and is 6.3 Å thick, with its lowest 50% of atoms held and Al and Ru outermost. In rev-vdW-DF2 its surface energy is 42% above that of the lowest face that was tried, (100), at chemical potentials midway between those of the film's equilibria with its two neighbouring solids. In rev-vdW-DF2's tests of this slab with Cl, CO and an adatom, a finer k-mesh than the energies' moved an energy of adsorption by up to 0.007 eV (0.4%), a wider cell (where the site was the same) by 0.01 eV (0.6%), and more held layers by 0.05 eV (2.7%), where the percentages are of those energies' mean size. The clean slab has no moment in rev-vdW-DF2, but r²SCAN+rVV10 has a magnetic state that is 1 meV an atom lower, which isn't used.", "method": "Plane-wave PAW DFT in our DFT code. rev-vdW-DF2 made the structures and vibrations, from starts that learned potentials proposed, and r²SCAN+rVV10, optB88-vdW and RPBE are single points on those structures. optB88-vdW is close kin to rev-vdW-DF2, so their agreement shows little, and RPBE has no dispersion, so it binds large fragments too weakly. A star marks what is adsorbed. Each fragment is alone in its cell on a clean face, where a film that grows is crowded and rough. Energies are electronic, with no zero-point energy unless they say so. The slab is Al56Ru56, with its lowest 56 atoms held, in a cell of 1.77 nm² by 25 Å, with a dipole correction. Its k-mesh is 2×2 shifted for structures and 3×3 shifted for energies, which are extrapolated from a Gaussian smearing of 0.2 eV. Each energy had a search for lower electronic states. rev-vdW-DF2's also tested for a magnet, and the other methods have spin only where it found one. Wavenumbers are with the slab held still, so by the reduced mass the stretch of a bond to one of its atoms is too low, by up to about half where that atom is much the lighter. Reactants and products are each at their lowest found, and apart, from runs that aren't among those timed here. Atoms count as bonded within 1.22 times the sum of their covalent radii plus 0.1 Å, and hollows of different stacking aren't told apart.", "search": "The learned potential PET-MAD began 18 scans and 40 guesses with the bonds half made, and refined the lowest, which it also tried at 24 other places. Another learned potential climbed from 32 copies of the lowest tops. DFT tried 3 of the lowest paths, and a lower one may exist. Moves between sites and conformers are taken to be faster than the step. One calculator jumped between all these structures, which is the likely cause of any warning on its trajectory's energy.", "known_errors": ["Against 15 barriers of small molecules on Ru, Rh, Ir and NiAl, derived from measurements (three are those of functionals that match molecular beams, one of them RPBE), the mean absolute error was 0.41 eV (46% of the mean size) in rev-vdW-DF2, 0.50 (55%) in r²SCAN+rVV10, 0.35 (39%) in optB88-vdW and 0.16 (18%) in RPBE. On average rev-vdW-DF2 put the 7 from the gas 0.56 eV (77%) too low, the 5 splittings on the surface 0.29 eV (31%) too low and the 3 recombinations 0.28 eV (22%) too high. In rev-vdW-DF2, 29 differences between them of over 0.2 eV (0.87 on average) were 58% off, and 86% had the right sign. So rev-vdW-DF2 missed our pass mark (0.2 eV and 25%, with differences under 50% off and 85% right in sign). RPBE met it. Trends between faces are barely tested. No measured case had a halogen, a precursor or a large ligand, or was on Mo or a silicide.", "In all 26 whole reactions that were checked against tabulated enthalpies (of metal halides, carbonyls and RuO₄), all four methods put the way from the gaseous precursor to the film too far uphill, by a mean 1.6 to 1.9 eV a molecule (47% to 57% of the mean size). Their spread doesn't show this error, and how it's shared among the steps is unknown.", "A random 162 steps were searched again on PET-MAD alone, about three times as hard and from another seed. In rev-vdW-DF2 its top was over 0.1 eV lower (about 14% of a typical barrier) in 24, and that much higher in 11. Only 10 of the lower ones were converged saddles that lead to the products, and those were at most 0.5 eV lower.", "As a test of the program alone, VASP made r²SCAN+rVV10 single points on the same structures for 1099 steps of smaller fragments without spin. Its barriers differed from our DFT code's by a mean 0.004 eV (0.6% of their mean size), and by at most 0.03."], "outcome": "The top is a saddle that was converged on DFT's forces, with a negative curvature along its mode. DFT relaxations from its two sides gave the structures before and after it. Those could stop at 0.05 eV/Å, so either may be a shelf and no true minimum.", "top_above_the_reactants_eV": {"rev-vdW-DF2": 0.76, "r²SCAN+rVV10": 0.76, "optB88-vdW": 0.8, "RPBE": 0.8, "range": "0.04 eV, 5% of their mean size (0.04 eV without RPBE)"}, "reaction_energy_eV": {"rev-vdW-DF2": 0.47, "r²SCAN+rVV10": 0.49, "optB88-vdW": 0.53, "RPBE": 0.31, "range": "0.22 eV, 49% of their mean size (0.06 eV without RPBE)", "signs": "agree"}, "rates": {"about": "By transition-state theory, at kT/h over the highest in free energy of the top and the two sides, with no tunnelling, diffusion or count of equivalent paths. Where two fragments meet, a constant is per site, and is to be multiplied by both coverages. The adsorbate's atoms vibrate harmonically on a rigid slab, with imaginary modes and those under 50 cm⁻¹ raised to that, which understates the entropy of what is loosely bound.", "°C": [200, 300, 400], "forward": {"rev-vdW-DF2_zero_point_change_to_the_top_eV": -0.04, "rev-vdW-DF2_prefactor_over_the_top_at_300_°C_per_s": "8.8e+12", "log10_rate_constant_per_s": {"rev-vdW-DF2": [5.2, 6.6, 7.5], "r²SCAN+rVV10": [5.2, 6.6, 7.6], "optB88-vdW": [4.8, 6.2, 7.3], "RPBE": [4.8, 6.3, 7.3], "range": [0.4, 0.4, 0.3], "range_without_RPBE": [0.4, 0.4, 0.3]}}, "backward": {"rev-vdW-DF2_zero_point_change_to_the_top_eV": 0.0, "rev-vdW-DF2_prefactor_over_the_top_at_300_°C_per_s": "1.5e+12", "log10_rate_constant_per_s": {"rev-vdW-DF2": [9.0, 9.5, 9.9], "r²SCAN+rVV10": [9.2, 9.8, 10.1], "optB88-vdW": [9.2, 9.8, 10.1], "RPBE": [6.9, 7.8, 8.5], "range": [2.3, 2.0, 1.6], "range_without_RPBE": [0.2, 0.3, 0.2]}}}, "in_rev-vdW-DF2": {"apart": {"Al(N(CH3)2)(Me-amd)*": "Al to 1 Al and 2 Ru; N to 1 Ru", "Al(Me-amd)*": "Al to 2 Al and 2 Ru", "N(CH3)2*": "H to 1 Ru; N to 1 Al and 1 Ru"}, "along_the_path": {"before": {"eV_against_the_top_on_the_structures_mesh": -0.35, "parting_Al1–N6_Å": 1.94, "bonded": "Al to 2 Al and 2 Ru; N to 1 Al"}, "top": {"eV_against_the_top_on_the_structures_mesh": 0.0, "parting_Al1–N6_Å": 2.4, "bonded": "Al to 1 Al and 2 Ru; N to 1 Al and 1 Ru"}, "after": {"eV_against_the_top_on_the_structures_mesh": -0.23, "parting_Al1–N6_Å": 3.46, "bonded": "Al to 2 Al and 2 Ru; N to 1 Al and 1 Ru; H to 1 Ru"}}, "at_the_top": {"bonds_to_the_slab_Å": {"Al1–Ru(s)": [2.56, 2.57], "Al1–Al(s)": [2.58], "N6–Al(s)": [2.13], "N6–Ru(s)": [2.46]}, "own_bonds_Å": {"Al1–N6": 2.4, "C2–N6": 1.48, "N6–C7": 1.47, "Al1–N15": 1.94, "C11–N15": 1.45, "Al1–C16": 2.36, "N15–C16": 1.34, "C16–C17": 1.49, "Al1–N21": 1.95, "C16–N21": 1.34, "N21–C22": 1.45}, "bader_charge_e": 0.41, "bader_charges_e": {"Al1": 1.94, "C2": 0.29, "N6": -1.28, "C7": 0.28, "C11": 0.36, "N15": -1.36, "C16": 0.98, "C17": 0.01, "N21": -1.35, "C22": 0.36}, "work_function_eV": {"clean": 4.91, "with_it": 3.8}, "d_band_centre_of_the_bonded_atoms_when_clean_eV": -0.83, "largest_move_of_a_slab_atom_Å": 0.14, "wavenumbers_cm-1": "96i 30 40 54 62 78 93 106 112 123 136 147 185 187 219 229 252 262 275 292 319 337 388 478 500 555 576 582 795 857 931 992 1008 1050 1060 1079 1085 1105 1107 1123 1137 1161 1243 1324 1347 1378 1384 1399 1400 1412 1416 1425 1433 1437 1438 1442 1447 1451 1488 1513 2576 2869 2875 2897 2900 2935 2943 2950 2952 2968 2973 2988 2999 3012 3056", "structure_Å": "Al1 0.00 0.00 1.96; C2 2.64 -1.03 2.88; H3 2.92 -0.02 2.54; H4 3.56 -1.62 3.01; H5 2.14 -0.93 3.87; N6 1.72 -1.68 1.91; C7 1.25 -2.93 2.53; H8 0.50 -3.47 1.88; H9 0.68 -2.72 3.46; H10 2.09 -3.61 2.77; C11 0.98 2.37 3.89; H12 1.76 2.60 3.14; H13 1.47 2.30 4.88; H14 0.28 3.22 3.90; N15 0.35 1.13 3.50; C16 -0.62 0.51 4.18; C17 -1.23 0.99 5.45; H18 -1.42 0.15 6.14; H19 -0.61 1.74 5.95; H20 -2.21 1.45 5.23; N21 -1.01 -0.59 3.52; C22 -2.14 -1.40 3.91; H23 -2.30 -2.17 3.14; H24 -1.98 -1.91 4.88; H25 -3.08 -0.81 3.97; Al(s) 0.91 -1.36 -0.03; Ru(s) 0.93 1.29 -0.04; Ru(s) -1.58 -0.56 0.01; Ru(s) 3.24 -2.28 0.08"}}, "notes": ["Whatever has over nine atoms other than H is in a wider cell than the rest. Each energy is taken against its own cell's clean slab."], "run_times": ["a search for a fragment's poses with the learned potential PET-MAD (137 atoms): 1,059 s on 16 vCPUs (AMD EPYC).", "a search for a step's saddles with the learned potential PET-MAD (137 atoms): 3,780 s on 16 vCPUs (Intel Xeon).", "rev-vdW-DF2 search for a saddle and its ends in our DFT code, with the learned potential PET-MAD choosing the steps (137 atoms): 2,812 s on 16 vCPUs (Intel Xeon).", "rev-vdW-DF2 relaxation of a slab in our DFT code (112 atoms): 59 s on 16 vCPUs (Intel Xeon).", "rev-vdW-DF2 single point on a slab in our DFT code, with a search for lower electronic states, 3 runs (112 to 137 atoms): 43 to 1,091 s each on 16 vCPUs (AMD EPYC, Intel Xeon).", "r²SCAN+rVV10 single point on a slab in our DFT code, with a search for lower electronic states, 2 runs (112 to 137 atoms): 177 to 343 s each on 16 vCPUs (AMD EPYC, Intel Xeon).", "optB88-vdW single point on a slab in our DFT code, with a search for lower electronic states, 2 runs (112 to 137 atoms): 126 to 302 s each on 16 vCPUs (Intel Xeon).", "RPBE single point on a slab in our DFT code, with a search for lower electronic states, 2 runs (112 to 137 atoms): 61 to 69 s each on 16 vCPUs (AMD EPYC).", "searches for saddles and their ends with a learned potential, and not DFT (137 atoms): 21 s on one shared H100.", "rev-vdW-DF2 force constants of an adsorbate by finite differences in our DFT code, 5 runs (137 atoms): 806 to 1,469 s each on 16 vCPUs (AMD EPYC, Intel Xeon)."]}